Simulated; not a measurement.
{"formula": "InTaF6", "space_group": "Fm-3m", "property": "spin–orbit splittings at the band edges", "method": {"name": "r²SCAN with spin–orbit coupling", "program": "dft", "known_error": "In our tests on 11 semiconductors with no atom heavier than tellurium, r²SCAN's split-off energies were typically 5% under the measured ones (in Carrier and Wei, arXiv:cond-mat/0403409), while its gaps are usually too narrow, and its spin splittings have had only one test against measurement (Sakano et al., arXiv:1205.3005)."}, "notes": ["The bands, and so the gap, were made self-consistent with spin–orbit coupling, with no atom moved.", "The crystal has an inversion, which with time reversal keeps every level twofold, so no band's spins are split.", "The remaining notes are on the crystal's structure and ground state.", "The gap of a halide in r²SCAN is typically 25 to 35% too narrow, by our tests.", "With spin–orbit coupling a gap in r²SCAN is usually too narrow, so it needn't be nearer the real one than the gap without."], "structure": {"cell": {"a": 9.369}, "sites": [["In", "4a", 0, 0, 0], ["Ta", "4b", 0.5, 0.5, 0.5], ["F", "24e", 0.2964, 0, 0]], "relaxed_in": "r²SCAN", "starting_structure": "a calculated one, made by putting other elements into a structure from the Materials Project or the Crystallography Open Database and relaxing it with the learned potential PET-OMat"}, "values": {"r²SCAN_gap_without_the_coupling_eV": 4.1, "r²SCAN_gap_with_the_coupling_eV": 3.97, "valence_top_at": "L", "conduction_bottom_at": "L", "valence_spin_splitting_meV": 0, "valence_spin_splitting_coefficient_α_eV_Å": 0, "conduction_split_off_energy_eV": 0.47, "conduction_spin_splitting_meV": 0, "conduction_spin_splitting_coefficient_α_eV_Å": 0}, "ground_state": {"method": "r²SCAN", "program": "dft", "energy_above_hull_meV_per_atom": 27, "magnetic_order": "none"}, "notes_on_the_results": {"notes": ["Without the coupling, the conduction edge at L has three levels within 110 meV. With it, the second pair of levels there lies 105 meV higher than the first, and the third 533 meV higher. That fits one threefold level which the crystal field has split, with a split-off energy of 472 meV, though the levels' orbitals weren't examined.", "Without the coupling, the valence edge isn't a threefold level that lies clear of the other bands, so it gets no split-off energy.", "The remaining notes are on the crystal's structure and ground state.", "The crystal lies 27 meV per atom above another structure of this formula, one built by analogy with a form of InTaCl₆, in space group P1."]}, "run_times": {"this_property": ["r²SCAN+SOC single point with band energies (8 atoms, 4×4×4 k-mesh, with a search for the band edges over many further k-points): 6 s on 16 vCPUs (AMD EPYC)."]}}